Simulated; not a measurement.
{"formula": "Ta3RhPt2", "space_group": "P4/mmm", "property": "orbital make-up of the electronic states", "method": {"name": "r²SCAN, with Löwdin's projections of the states", "program": "our DFT code", "known_error": "In our tests on 61 crystals, our DFT code and VASP agreed within 0.05 eV on a centre and 1 point on a share nine times in ten, but another choice of orbitals often changes a share by 10 to 60% of itself, and typically moves a centre by 0.1 eV, or by 0.3 for an early metal's d and 0.7 for a metal's p."}, "notes": ["Our DFT code projects the states on free atoms' orbitals, made orthogonal by Löwdin's method, and our own script averages over energy, so counts and shares are approximate.", "A shell's centre is the mean energy of the middle 80% of its filled states, over all its element's atoms, and its marks are the means around their 10% and 90% points. Its count includes its share of the bonds, so a formally empty shell has one too.", "Energies are from the Fermi level, and states are counted down to −12 eV, or −17 for Ta 5d. A shell may have gaps between its marks, so its centre is a mean and needn't be a level. Weight in a distant band can pull a mark far out, and the centre too.", "Densities of states are of both spins, and are converged to about 5%, except beside narrow peaks and in dips. Those at the Fermi level are averaged over about 0.1 eV, so beside a steep edge they take in its tail.", "The rest of the states lies in shells that aren't named, such as most elements' outer s, or in no orbital, as between the atoms. Most metals' empty p shells aren't projected on, so their neighbours' counts and shares take in part of that weight.", "These states are calculated without spin–orbit coupling, which would split Pt 5d and Ta 5d."], "values": {"filled_shells": {"Ta 5d": {"electrons_per_atom": 4.0, "centre_eV": -2.69, "lower_mark_eV": -5.9, "upper_mark_eV": -0.5}, "Rh 4d": {"electrons_per_atom": 8.2, "centre_eV": -3.18, "lower_mark_eV": -4.9, "upper_mark_eV": -1.3}, "Pt 5d": {"electrons_per_atom": 8.8, "centre_eV": -4.37, "lower_mark_eV": -6.2, "upper_mark_eV": -2.2}}, "states_at_the_fermi_level_per_eV_per_atom": 0.63, "mean_states_per_eV_per_atom_in_ranges_from_the_fermi_level": {"−1.5 to 0 eV": 0.79, "−0.3 to 0 eV": 0.68, "0 to 0.3 eV": 0.56, "0 to 1.5 eV": 0.63}, "shares_at_the_fermi_level_percent": {"Ta 5d": 67, "Pt 5d": 12, "Rh 4d": 8, "the rest": 13}, "states_at_the_fermi_level_per_eV_per_atom_of_its_element": {"Ta 5d": 0.85, "Rh 4d": 0.3, "Pt 5d": 0.22}}, "structure": {"cell": {"a": 2.814, "c": 12.086}, "sites": [["Ta", "1a", 0, 0, 0], ["Ta", "2g", 0, 0, 0.34], ["Rh", "1d", 0.5, 0.5, 0.5], ["Pt", "2h", 0.5, 0.5, 0.1684]], "relaxed_in": "r²SCAN", "starting_structure": "a calculated one from the Alexandria database"}, "ground_state": {"method": "r²SCAN", "program": "our DFT code", "energy_above_hull_meV_per_atom": 25, "magnetic_order": "none"}, "notes_on_the_results": {"notes": ["Within 1.5 eV of the Fermi level the density of states, per eV and atom and averaged over about 0.1 eV, is highest (1.00) at −1.00 eV. Within 1.5 eV of the Fermi level it is lowest (0.53) at +0.25 eV."]}, "run_times": {"this_property": ["Our DFT code, r²SCAN single point with density of states (6 atoms, 507 k-points, 3,174-point k-mesh for the density of states): 31 s on 4 vCPUs (AMD EPYC)."]}}